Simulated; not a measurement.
{"formula": "Sc3Hf3TaN8", "space_group": "R-3m", "property": "electric field gradients and quadrupole couplings", "method": {"name": "r²SCAN", "program": "dft", "known_error": "In our tests on 74 crystals, 83 quadrupole couplings of various elements lay typically 10% from the measured ones, and within 25% four times in five, though small ones can be far off."}, "notes": ["The gradients are for atoms at rest. Vzz is the tensor's principal value of largest size. A coupling is the size of eQVzz/h, for the isotope's tabulated quadrupole moment Q (Stone, IAEA, INDC(NDS)-0833, 2021). A site's number counts its element's sites in the structure's order.", "Spin–orbit coupling is left out, which can move the gradients at and beside Hf and Ta. In our tests it moved some heavy elements' by next to nothing, and Bi's in Bi₂Se₃ by over half."], "caution": "Some of these results are doubtful; see the notes after them.", "structure": {"cell": {"a": 6.332, "c": 15.565}, "sites": [["Sc", "9d", 0.5, 0, 0.5], ["Hf", "9e", 0.5, 0, 0], ["Ta", "3a", 0, 0, 0], ["N", "6c", 0, 0, 0.2514], ["N", "18h", 0.1582, 0.8418, 0.0766]], "relaxed_in": "r²SCAN", "starting_structure": "a calculated one from the Alexandria database"}, "values": {"sites": {"Sc": {"Vzz_1e21_V_per_m2": 0.56, "asymmetry": 0.13, "Vzz_axis": "at right angles to c", "isotope": "45Sc", "quadrupole_coupling_size_MHz": 2.95, "highest_NQR_line_MHz": 0.632}, "Hf": {"Vzz_1e21_V_per_m2": -4.21, "asymmetry": 0.77, "isotope": "177Hf", "quadrupole_coupling_size_MHz": 343, "highest_NQR_line_MHz": 68.8}, "Ta": {"Vzz_1e21_V_per_m2": 0.65, "asymmetry": 0.0, "isotope": "181Ta", "quadrupole_coupling_size_MHz": 49.8, "highest_NQR_line_MHz": 10.7}, "N1": {"Vzz_1e21_V_per_m2": 0.05, "asymmetry": 0.0, "isotope": "14N", "quadrupole_coupling_size_MHz": 0.025, "highest_NQR_line_MHz": 0.019}, "N2": {"Vzz_1e21_V_per_m2": -0.94, "asymmetry": 0.1, "isotope": "14N", "quadrupole_coupling_size_MHz": 0.466, "highest_NQR_line_MHz": 0.361}}}, "ground_state": {"method": "r²SCAN", "program": "dft", "energy_above_hull_meV_per_atom": 44, "magnetic_order": "none"}, "notes_on_the_results": {"notes": ["Among the atoms of Sc, Vzz lies along 3 different directions.", "At Hf, Ta, N1 and N2, a coarser mesh of k-points may change the gradient by up to a quarter, or by 0.04 × 10²¹ V/m² where it is small."]}, "run_times": {"this_property": ["r²SCAN single point with electric field gradients (15 atoms, 1,024 k-points): 12 s on 16 vCPUs (AMD EPYC).", "r²SCAN single point with electric field gradients (15 atoms, 8×8×8 k-mesh): 27 s on 4 vCPUs (AMD EPYC).", "Together these used 5.0 vCPU-minutes."]}}